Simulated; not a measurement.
{"material": "amorphous SiO₂/largely crystalline HfO₂ with an oxide layer of 50% Be and 50% La, at 3.6×10¹⁴ cations/cm²", "family": "thinner and thicker dipole layers between amorphous silica and largely crystalline hafnia", "design": {"dopant": "La", "codopant": "Be", "share": 50, "cations": 4}, "added_cations_1e14_per_cm2": {"Be": 1.81, "La": 1.81}, "method": "Learned potentials made this structure. NEP89 quenched the two films, and PET-MAD relaxed them, and then, with every mass set to 25 u, melted the middle of the stack at 5000 K, held it at 3200 K for 4.5 ps, cooled it to 1400 K in 9 ps and then to 100 K, and relaxed it. r²SCAN at 500 eV (PAW, Γ point, dipole correction) then relaxed it for up to 12 steps, towards 0.12 eV/Å. Atoms tagged 0 stayed where the potentials put them, and those tagged 2 moved as one body. The undoped stacks' and crystalline oxides' values were calculated beforehand in the DFT code, with the same PAW files. A threshold shift is the vacuum step of a blank, which is the same stack with a layer of HfO₂, less this stack's. The blank's layer has as many cations as this one. What HSE06 adds to the blank is taken from a blank with eight. No cell was tested for whether bonds still join the silica to the hafnia.", "check_against_measurements": "At this dose the method failed its check. With La, Al and Y, mean shifts from the blank were 0.165 V off, where predicting no shift gives 0.166, though the three came out in the measured order. From the stack with no layer, which wasn't the check's zero, they were 0.05 V off. The measured values were interpolated or scaled from other doses, and the other elements and quantities are unchecked at this one. No measured shift was compared for Be. Measured with La alone, in other stacks: −55 mV for each 10¹⁴/cm² (Suarez-Segovia et al., IEEE Electron Device Letters), and −0.35 V from a cap of unknown dose (Sato et al., VLSI Symposium 2008).", "limits": "There is no silicon channel, gate metal or fixed charge, and the layer was put at the interface by hand. The potentials have no explicit long-range electrostatics. PET-MAD's energies favour large dipoles more than r²SCAN's do, so it probably exaggerates differences between layers. The slab's free faces can set its gap. The melt's height is fixed by an assumed volume for each oxide, which the added thickness mostly repeats.", "note": "This is one small glass. Its step scatters from glass to glass by 0.6 to 1.2 V, depending on the layer, so only the mean of many is a prediction. A state's shares are as the DFT code divides it among the atoms, and another division would give other shares.", "zero_of_the_shifts": "The blank only adds HfO₂ to HfO₂, which should shift nothing, yet its vacuum step lies 0.21 ± 0.05 V from that of the stack with no layer, for an unknown cause. So the zero of these shifts is unsure by about that much, and those from the blank were mostly more negative than the measured ones.", "threshold_shift_of_all_cells_V": {"mean": -0.301, "standard_error": 0.077, "cells": 127, "mean_from_the_stack_with_no_layer": -0.089}, "r2SCAN": {"vacuum_step_hafnia_less_silica_eV": -0.818, "slab_gap_eV": 4.455, "highest_filled_state_shares": {"Si": 0.0, "O": 0.94, "Hf": 0.04, "La": 0.0, "Be": 0.01}, "lowest_empty_state_shares": {"Si": 0.0, "O": 0.39, "Hf": 0.61, "La": 0.0, "Be": 0.0}, "threshold_shift_V": 0.129, "largest_force_left_eV_per_angstrom": 0.059, "dopants": {"Be": {"effective_coordination_number": 2.96, "oxygen_bond_angstrom": 1.561, "share_of_its_oxygens_on_Si": 0.17, "share_of_its_oxygens_on_Hf": 0.83}, "La": {"effective_coordination_number": 5.52, "oxygen_bond_angstrom": 2.468, "share_of_its_oxygens_on_Si": 0.55, "share_of_its_oxygens_on_Hf": 0.64}}, "Si_O_Si_bridges": 44, "oxygens_on_one_Si": 8, "O_O_bonds": 0}, "structure_from_the_learned_potentials": {"cell_angstrom": [10.5, 10.5, 28.0], "elements": "Si O O O O O O O O O Si O Si O O Si Si Si O O O O Si O O O O O Si O O Si O O O Si Si O O O O O O O O Si O Si O O Si Si Si O Si Si Si Si O O Si O O Si O O O Si O O Si O O O Hf Hf Hf O O Hf Hf O O O O Hf O O O Hf O O Hf O O O Hf O O Hf Hf Hf O Hf O O O O Hf O Hf O O O Hf Hf O O O O Hf O Hf O Hf O O O O Hf O O O O O O O Hf O O O O Hf Hf La O Be La Be O O O O", "tags": "101111111000101100001001001001001111110001001000101111111000110011000111211211111111222211121212121221211221222221112122212122121222112111211222111111111", "positions_angstrom": [[7.068, 6.707, 15.192], [1.604, 3.578, 8.812], [9.139, 1.53, 9.794], [10.171, 3.754, 10.658], [7.597, 5.487, 12.137], [8.075, 9.644, 9.95], [7.56, 0.118, 12.294], [5.572, 4.757, 10.576], [5.546, 9.695, 10.83], [5.848, 6.997, 9.175], [1.526, 3.075, 7.279], [8.261, 9.441, 5.548], [9.094, 2.604, 10.976], [1.726, 1.472, 7.214], [9.681, 7.162, 12.096], [0.19, 8.388, 11.826], [8.939, 3.014, 6.194], [4.393, 4.19, 7.221], [9.164, 0.213, 7.671], [5.529, 4.785, 6.163], [3.932, 1.195, 10.425], [5.599, 0.946, 6.377], [9.341, 0.075, 6.053], [0.407, 8.772, 14.875], [7.541, 5.536, 7.732], [2.897, 3.779, 6.616], [5.84, 3.648, 12.977], [0.413, 10.182, 5.792], [8.28, 0.438, 8.991], [1.651, 7.806, 12.374], [4.138, 5.215, 8.454], [7.196, 8.347, 6.18], [1.472, 5.554, 10.837], [7.215, 8.029, 11.834], [1.422, 0.667, 10.378], [9.052, 0.389, 12.916], [1.565, 9.674, 9.661], [4.315, 7.97, 17.435], [1.435, 9.415, 8.031], [3.192, 10.084, 6.143], [8.231, 4.339, 5.491], [9.462, 1.886, 12.397], [5.116, 2.912, 7.917], [6.744, 0.899, 8.706], [8.394, 6.674, 9.902], [7.1, 5.345, 6.173], [7.702, 2.66, 7.218], [7.386, 6.855, 8.676], [3.031, 9.214, 10.193], [7.171, 6.848, 5.492], [1.228, 4.033, 10.321], [4.785, 5.91, 9.771], [2.563, 1.51, 11.278], [7.595, 3.168, 11.056], [4.312, 10.192, 9.957], [8.223, 6.816, 11.506], [7.073, 9.507, 11.226], [1.708, 10.411, 6.775], [7.702, 8.119, 7.71], [9.097, 1.572, 5.402], [6.601, 4.268, 11.713], [2.749, 5.832, 13.316], [4.488, 10.1, 8.372], [6.295, 1.896, 7.515], [0.44, 8.686, 10.261], [2.797, 1.39, 12.844], [5.653, 8.899, 6.198], [4.717, 10.113, 6.763], [10.487, 3.394, 6.705], [2.242, 3.136, 11.209], [2.468, 6.399, 11.828], [3.766, 6.597, 10.846], [4.753, 5.91, 22.598], [1.198, 6.019, 18.966], [5.091, 5.863, 17.105], [6.192, 9.413, 21.071], [10.415, 2.372, 17.065], [3.718, 5.787, 18.672], [3.804, 4.178, 16.724], [7.719, 0.772, 18.348], [2.666, 7.564, 18.515], [0.927, 4.186, 17.138], [9.407, 3.394, 15.578], [6.392, 5.901, 18.961], [2.311, 5.912, 22.546], [0.941, 2.412, 21.066], [10.004, 9.412, 22.597], [5.077, 0.663, 20.78], [7.841, 8.104, 14.816], [4.99, 2.246, 17.136], [6.75, 1.247, 16.698], [10.326, 7.662, 20.783], [1.923, 7.547, 14.73], [5.078, 7.661, 20.784], [8.87, 2.574, 18.408], [10.327, 4.163, 20.781], [9.258, 9.295, 15.7], [2.311, 2.412, 22.539], [3.586, 2.398, 18.605], [8.857, 4.161, 22.174], [6.194, 2.412, 21.076], [7.587, 4.116, 18.52], [10.004, 5.912, 22.597], [7.826, 7.5, 18.487], [4.03, 0.217, 17.205], [5.077, 4.161, 20.783], [2.353, 0.66, 20.584], [1.816, 7.109, 16.727], [0.942, 5.913, 21.071], [2.311, 9.416, 22.544], [3.605, 4.16, 22.172], [7.562, 2.415, 22.553], [7.605, 4.158, 20.59], [8.853, 0.465, 14.499], [2.51, 4.131, 18.41], [0.083, 6.106, 17.181], [7.605, 0.667, 20.59], [1.071, 2.359, 18.94], [7.604, 7.662, 20.589], [4.752, 9.411, 22.595], [3.605, 0.66, 22.169], [6.914, 6.952, 16.835], [6.191, 5.911, 21.073], [7.944, 5.373, 14.848], [3.606, 7.66, 22.173], [7.562, 9.415, 22.544], [7.029, 9.371, 18.778], [2.355, 4.164, 20.585], [1.666, 9.364, 18.839], [8.856, 7.661, 22.173], [10.005, 2.41, 22.594], [10.326, 0.661, 20.779], [9.297, 0.31, 17.169], [1.424, 1.208, 16.641], [4.752, 2.409, 22.598], [4.951, 2.305, 15.136], [6.362, 4.06, 16.93], [2.36, 0.724, 18.311], [7.562, 5.913, 22.546], [6.333, 2.371, 18.962], [5.488, 6.268, 15.071], [2.354, 7.662, 20.589], [0.942, 9.412, 21.07], [8.858, 0.661, 22.174], [7.253, 2.745, 14.803], [8.931, 5.61, 18.302], [4.005, 9.252, 16.476], [3.576, 3.367, 13.834], [9.401, 4.9, 15.039], [0.038, 5.917, 15.206], [3.303, 8.76, 15.18], [10.114, 9.758, 12.457], [9.432, 7.954, 17.325]]}, "structure_after_r2SCAN": {"cell_angstrom": [10.5, 10.5, 28.0], "elements": "Si O O O O O O O O O Si O Si O O Si Si Si O O O O Si O O O O O Si O O Si O O O Si Si O O O O O O O O Si O Si O O Si Si Si O Si Si Si Si O O Si O O Si O O O Si O O Si O O O Hf Hf Hf O O Hf Hf O O O O Hf O O O Hf O O Hf O O O Hf O O Hf Hf Hf O Hf O O O O Hf O Hf O O O Hf Hf O O O O Hf O Hf O Hf O O O O Hf O O O O O O O Hf O O O O Hf Hf La O Be La Be O O O O", "tags": "101111111000101100001001001001001111110001001000101111111000110011000111211211111111222211121212121221211221222221112122212122121222112111211222111111111", "positions_angstrom": [[7.223, 5.862, 15.014], [1.604, 3.578, 8.812], [9.128, 1.509, 9.829], [10.267, 3.59, 10.818], [7.449, 5.462, 12.179], [8.118, 9.614, 9.915], [7.697, 0.023, 12.302], [5.793, 4.581, 10.409], [5.628, 9.563, 10.812], [5.848, 6.997, 9.175], [1.526, 3.075, 7.279], [8.261, 9.441, 5.548], [9.212, 2.423, 11.137], [1.726, 1.472, 7.214], [9.771, 6.852, 12.037], [0.33, 8.032, 11.753], [8.939, 3.014, 6.194], [4.393, 4.19, 7.221], [9.164, 0.213, 7.671], [5.529, 4.785, 6.163], [3.949, 0.988, 10.543], [5.599, 0.946, 6.377], [9.341, 0.075, 6.053], [0.528, 8.103, 14.723], [7.541, 5.536, 7.732], [2.897, 3.779, 6.616], [5.708, 3.433, 12.876], [0.413, 10.182, 5.792], [8.28, 0.438, 8.991], [1.794, 7.503, 12.329], [4.138, 5.215, 8.454], [7.196, 8.347, 6.18], [1.612, 5.366, 10.804], [7.383, 8.0, 11.873], [1.441, 0.418, 10.431], [9.256, 0.03, 12.897], [1.624, 9.467, 9.658], [4.553, 7.109, 17.307], [1.435, 9.415, 8.031], [3.192, 10.084, 6.143], [8.231, 4.339, 5.491], [9.676, 1.564, 12.464], [5.116, 2.912, 7.917], [6.744, 0.899, 8.706], [8.37, 6.602, 9.91], [7.1, 5.345, 6.173], [7.702, 2.66, 7.218], [7.386, 6.855, 8.676], [3.113, 9.004, 10.135], [7.171, 6.848, 5.492], [1.294, 3.852, 10.363], [4.913, 5.782, 9.76], [2.553, 1.283, 11.346], [7.755, 3.02, 11.427], [4.359, 10.04, 9.968], [8.244, 6.69, 11.529], [7.16, 9.436, 11.215], [1.708, 10.411, 6.775], [7.702, 8.119, 7.71], [9.097, 1.572, 5.402], [6.601, 4.126, 11.752], [2.86, 5.486, 13.276], [4.488, 10.1, 8.372], [6.295, 1.896, 7.515], [0.588, 8.344, 10.188], [2.687, 1.154, 12.918], [5.653, 8.899, 6.198], [4.717, 10.113, 6.763], [10.487, 3.394, 6.705], [2.294, 2.9, 11.183], [2.619, 6.128, 11.81], [3.959, 6.37, 10.934], [5.054, 4.994, 22.444], [1.458, 5.122, 18.787], [5.321, 5.004, 16.998], [6.493, 8.497, 20.918], [10.615, 1.484, 16.926], [3.971, 4.912, 18.554], [3.921, 3.468, 16.485], [7.948, -0.122, 18.205], [2.895, 6.681, 18.361], [1.14, 3.294, 16.96], [9.47, 2.555, 15.55], [6.658, 4.997, 18.811], [2.612, 4.996, 22.393], [1.242, 1.496, 20.912], [10.305, 8.496, 22.444], [5.378, -0.253, 20.626], [7.991, 7.263, 14.664], [5.261, 1.303, 16.96], [6.983, 0.325, 16.528], [10.627, 6.746, 20.63], [2.156, 7.009, 14.651], [5.379, 6.745, 20.631], [9.119, 1.67, 18.302], [10.628, 3.247, 20.628], [9.378, 8.506, 15.557], [2.612, 1.496, 22.386], [3.829, 1.57, 18.378], [9.158, 3.244, 22.021], [6.496, 1.496, 20.922], [7.836, 3.216, 18.354], [10.305, 4.995, 22.444], [8.085, 6.599, 18.322], [4.32, -0.641, 17.123], [5.378, 3.245, 20.63], [2.654, -0.256, 20.43], [2.003, 6.316, 16.544], [1.243, 4.997, 20.918], [2.612, 8.5, 22.391], [3.906, 3.243, 22.018], [7.863, 1.498, 22.4], [7.906, 3.241, 20.437], [9.053, -0.183, 14.46], [2.73, 3.277, 18.237], [0.299, 5.232, 16.997], [7.906, -0.249, 20.437], [1.326, 1.475, 18.783], [7.905, 6.746, 20.436], [5.053, 8.495, 22.442], [3.906, -0.256, 22.016], [7.176, 6.017, 16.672], [6.492, 4.994, 20.92], [8.044, 4.489, 14.619], [3.907, 6.744, 22.019], [7.863, 8.499, 22.391], [7.281, 8.463, 18.614], [2.656, 3.247, 20.432], [1.937, 8.48, 18.694], [9.157, 6.745, 22.02], [10.306, 1.494, 22.441], [10.627, -0.255, 20.626], [9.532, -0.577, 17.072], [1.63, 0.298, 16.512], [5.054, 1.493, 22.444], [5.147, 1.57, 14.981], [6.538, 3.179, 16.803], [2.599, -0.138, 18.162], [7.863, 4.997, 22.393], [6.59, 1.469, 18.803], [5.622, 5.481, 14.962], [2.655, 6.745, 20.436], [1.243, 8.496, 20.916], [9.158, -0.255, 22.02], [7.331, 2.033, 14.527], [9.185, 4.717, 18.149], [4.313, 8.428, 16.409], [3.657, 3.002, 14.009], [9.483, 4.015, 14.95], [0.111, 5.016, 15.075], [3.577, 8.137, 15.095], [10.263, 9.431, 12.316], [9.644, 7.101, 17.141]]}, "run_times": ["melt and quench of 2 cells with the learned potential PET-MAD, 64 runs (153 atoms): 1,815 to 4,744 s each on 4 vCPUs (AMD EPYC, Intel Xeon).", "r²SCAN relaxation, 127 runs (153 atoms): 96 to 649 s each on 16 vCPUs (AMD EPYC, Intel Xeon).", "HSE06 single point, 4 runs (153 atoms): 370 to 755 s each on 16 vCPUs (AMD EPYC, Intel Xeon)."]}